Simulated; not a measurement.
{"title": "Re dissolved in ScAl", "series": ["Guests in ScAl, on the Al site", "Guests in ScAl, on the Sc site", "Re in intermetallic compounds, on a host atom's site"], "method": "Plane-wave PAW DFT in our DFT code, in a neutral periodic cell of the ideal crystal, of fixed size, at 0 K, with no zero-point energy or spin–orbit coupling. The learned potential PET-OMat-S 1.0 proposed starting structures, and gives none of the values. r²SCAN relaxed them with quicker settings: a 2×2×2 k-mesh, a smearing of 0.2 eV, coarser grids, larger cores for a host's late metals, and plane waves that fade out around 390 eV. r²SCAN's energies are single points at those structures, on a 5×5×5 mesh (interpolated from a coarser one) with that cutoff at 450 eV and a search for lower electronic and magnetic states, and are extrapolated from a smearing of 0.1 eV to none. PBEsol, RPBE and optB86b-vdW gave single points on the coarse mesh, with spin only where r²SCAN has moments and with those structures stretched to each one's own lattice, and take r²SCAN's correction for the mesh.", "definitions": "A solution energy is that of putting one guest atom in the crystal, and is positive where that costs energy. The guest comes from hexagonal close-packed Re. A removed host atom goes to a reservoir at either of two limits. Each is where the host meets that pure element (hexagonal close-packed Sc; face-centred cubic Al) or, if that comes first, where the other element's vacancies cost nothing. Each method has its own limits, which are named as in r²SCAN. These are outer bounds, which ignore antisites, the host's other compounds and any that the guest would form. A relaxation volume is by how much the defect would swell a free crystal, from the cell's pressure. The strain energy is roughly what that swelling would take off the solution energy, and hasn't been taken off. A route's highest saddle includes the making of any vacancy, and so is its activation energy in equilibrium, along its easiest direction. Routes and sites that aren't listed aren't compared, and may be lower.", "known_errors": "These solution energies haven't been checked against measurements. In compounds, activation energies were on average 51% off the measured ones, and 9 of 10 were too high. That misses our mark for the values. In tests, a final mesh 1.6 times as dense moved 9 solution energies by 0.03 eV on average (0.9% of their size, and 0.06 eV at most). Cells of twice the size moved 15 solution energies by 0.05 eV on average (1.4% of their size, and 0.19 eV at most). VASP in our DFT code's place moved 9 solution energies by 0.01 eV on average (0.3% of their size, and 0.03 eV at most).", "doubts": ["Some of these results are doubtful; see the notes after them."], "host": {"name": "ScAl", "structure": "CsCl type", "space_group": "Pm-3m (221)", "r²SCAN lattice constants, Å": [3.371, 3.371, 3.371], "r²SCAN bulk modulus, GPa": 81, "supercell": "108 sites, at least 14.3 Å from their images", "formation energy, eV per atom": {"r²SCAN": -0.49, "PBEsol": -0.47, "RPBE": -0.43, "optB86b-vdW": -0.48}, "r²SCAN mean Bader charges, e": {"Sc": 1.28, "Al": -1.28}, "r²SCAN chemical potentials, in eV from the pure elements'": {"Sc-rich": {"Sc": 0.0, "Al": -0.98}, "Al-rich": {"Sc": -0.98, "Al": 0.0}}}, "sites": {"on the Sc site": {"solution energy, eV": {"against pure Sc": {"r²SCAN": 1.77, "PBEsol": 1.89, "RPBE": 1.63, "optB86b-vdW": 1.8}, "Sc-rich": {"r²SCAN": 1.77, "PBEsol": 1.89, "RPBE": 1.63, "optB86b-vdW": 1.8}, "Al-rich": {"r²SCAN": 0.79, "PBEsol": 0.96, "RPBE": 0.77, "optB86b-vdW": 0.85}}, "agreement": "r²SCAN, PBEsol, RPBE and optB86b-vdW put its value against pure Sc from 1.63 to 1.89 eV, a spread of 15% of r²SCAN's value.", "in r²SCAN": {"guest's nearest atoms' distances, Å": {"Al": [2.5, 2.65, 2.65, 2.66, 2.85, 2.87, 2.87, 3.05], "Sc": [2.91, 2.96, 2.96]}, "guest's Bader charge, e": -3.41, "guest's Bader volume, Å³": 33.5, "guest's moment, μB": 0.0, "relaxation volume, Å³": -5.5, "those distances in the perfect crystal, Å": {"Al": [2.92, 2.92, 2.92, 2.92, 2.92, 2.92, 2.92, 2.92], "Sc": [3.37, 3.37, 3.37, 3.37, 3.37, 3.37]}, "guest's distance from the site, Å": 0.74, "largest move of a host atom, Å": 0.61, "strain energy of the fixed cell, eV": 0.0, "atoms around the guest (x y z from it, Å)": "Al -1.46 1.46 -1.42; Al -1.17 -2.09 -1.13; Al 2.09 1.17 -1.13; Al -1.14 1.14 2.11; Al 1.88 -1.88 -1.03; Al -1.05 -1.86 1.91; Al 1.86 1.06 1.91; Sc 0.37 -0.36 -2.86; Sc -2.91 -0.36 0.40; Sc 0.36 2.91 0.40; Al 1.75 -1.75 1.79"}}, "on the Al site": {"solution energy, eV": {"against pure Al": {"r²SCAN": -0.25, "PBEsol": -0.03, "RPBE": -0.09, "optB86b-vdW": -0.11}, "Sc-rich": {"r²SCAN": -1.23, "PBEsol": -0.96, "RPBE": -0.96, "optB86b-vdW": -1.06}, "Al-rich": {"r²SCAN": -0.25, "PBEsol": -0.03, "RPBE": -0.09, "optB86b-vdW": -0.11}}, "agreement": "r²SCAN, PBEsol, RPBE and optB86b-vdW put its value against pure Al from -0.25 to -0.03 eV, a spread of 88% of r²SCAN's value.", "in r²SCAN": {"guest's nearest atoms' distances, Å": {"Sc": [2.86, 2.86, 2.86, 2.86, 2.86, 2.86, 2.86, 2.86], "Al": [3.32, 3.32, 3.32, 3.32, 3.33, 3.33]}, "guest's Bader charge, e": -2.49, "guest's Bader volume, Å³": 31.5, "guest's moment, μB": 0.0, "relaxation volume, Å³": -5.6, "those distances in the perfect crystal, Å": {"Sc": [2.92, 2.92, 2.92, 2.92, 2.92, 2.92, 2.92, 2.92], "Al": [3.37, 3.37, 3.37, 3.37, 3.37, 3.37]}, "guest's distance from the site, Å": 0.0, "largest move of a host atom, Å": 0.06, "strain energy of the fixed cell, eV": 0.0, "atoms around the guest (x y z from it, Å)": "Sc 1.65 -1.65 1.65; Sc 1.65 -1.65 -1.66; Sc 1.65 1.65 -1.65; Sc -1.65 1.65 1.65; Sc -1.65 -1.65 -1.65; Sc 1.65 1.65 1.65; Sc -1.65 -1.65 1.65; Sc -1.65 1.65 -1.65; Al 3.32 0.00 0.00; Al 0.00 -3.32 0.00; Al 0.00 3.32 0.00; Al -3.32 0.00 0.00; Al 0.00 0.00 -3.33; Al 0.00 0.00 3.33"}}}, "compared": {"Sc-rich": {"lowest of these sites": {"r²SCAN": "Al site", "PBEsol": "Al site", "RPBE": "Al site", "optB86b-vdW": "Al site"}, "each route's highest saddle over the guest on its lowest site, eV": {"by Sc vacancies": {"r²SCAN": 5.47, "PBEsol": 5.34, "RPBE": 4.71, "optB86b-vdW": 5.2}, "by Al vacancies": {"r²SCAN": 3.58, "PBEsol": 3.5, "RPBE": 3.12, "optB86b-vdW": 3.43}}, "lowest of these routes": {"r²SCAN": "by Al vacancies", "PBEsol": "by Al vacancies", "RPBE": "by Al vacancies", "optB86b-vdW": "by Al vacancies"}}, "Al-rich": {"lowest of these sites": {"r²SCAN": "Al site", "PBEsol": "Al site", "RPBE": "Al site", "optB86b-vdW": "Al site"}, "each route's highest saddle over the guest on its lowest site, eV": {"by Sc vacancies": {"r²SCAN": 2.52, "PBEsol": 2.54, "RPBE": 2.11, "optB86b-vdW": 2.34}, "by Al vacancies": {"r²SCAN": 4.56, "PBEsol": 4.44, "RPBE": 3.98, "optB86b-vdW": 4.38}}, "lowest of these routes": {"r²SCAN": "by Sc vacancies", "PBEsol": "by Sc vacancies", "RPBE": "by Sc vacancies", "optB86b-vdW": "by Sc vacancies"}}}, "notes_on_the_results": {"doubts": ["The route by Sc vacancies has doubts, which its own record lists.", "The route by Al vacancies has doubts, which its own record lists."]}, "run_times": ["r²SCAN relaxation of the perfect supercell, in our DFT code (108 atoms): 83 s on 16 vCPUs (AMD EPYC).", "r²SCAN single points at the full cutoff, on the fine mesh with a search for lower electronic states, and on the coarse mesh, in our DFT code, 3 runs (108 atoms): 31 to 36 s each on one H100.", "single points in PBEsol, RPBE, optB86b-vdW, in our DFT code, 3 runs (108 atoms): 9 to 14 s each on one H100.", "relaxations of a reference crystal or molecule in each functional, in our DFT code, 8 runs (1 to 2 atoms): 5 to 20 s each on 8 vCPUs (AMD EPYC).", "a search for single sites' forms with the learned potential PET-OMat-S 1.0, which only proposes structures, 2 runs (108 atoms): 38 to 91 s each on 4 vCPUs (AMD EPYC, Intel Xeon).", "r²SCAN relaxations of one site, in our DFT code, 2 runs (108 atoms): 245 to 759 s each on 8 vCPUs (AMD EPYC 9755)."]}